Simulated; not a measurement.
{"formula": "YTaO4", "space_group": "P2_1/c", "property": "Seebeck coefficient against doping and temperature", "of": {"carriers": "holes"}, "method": {"name": "Boltzmann equation at a constant relaxation time, on r²SCAN's bands with spin–orbit coupling", "program": "The DFT code and BoltzTraP2 26.3.1", "known_error": "In our only tests with gaps over 1 eV in r²SCAN, on three oxides and TiCoSb, whose gaps reach 2.2 eV, it fell short of all 14 measured coefficients, typically by a third."}, "notes": ["BoltzTraP2 interpolated the bands from 284 k-points that symmetry leaves distinct, and misses further points near the edges by about 2 meV.", "Each mass is that of one parabolic band with as many holes and the same conductivity or Seebeck coefficient.", "The values without an axis are for grains of all orientations side by side. In so low a symmetry the axes are the conductivity's principal ones, which are found anew at each doping and temperature.", "While one sign of carrier conducts, the coefficient depends on how the relaxation time changes with energy, and not on its length. The second set of values has scattering in proportion to the density of states, which in doped crystals missed measurements by more, nearly always falling short, and sometimes had the wrong sign.", "Doping only moves the Fermi level in the static crystal's bands, which is crude at 10²¹ per cm³. Phonon drag and polarons are left out, and whether the crystal can be so doped or so heated isn't calculated.", "The remaining notes are on the crystal's structure and ground state.", "In a wide-gap oxide of Ti, V, Nb, Ta, Mo or W, the gap in r²SCAN is typically 0 to 15% below the measured edge of absorption, by our tests."], "caution": "Some of these results are doubtful; see the notes after them.", "values": {"net_doping_per_cm3": [1e+18, 1e+19, 1e+20, 1e+21], "seebeck_coefficient_microvolt_per_K": {"300 K": [722, 524, 330, 162], "600 K": [836, 638, 440, 249], "900 K": [880, 682, 483, 287]}, "seebeck_coefficient_with_scattering_by_density_of_states_microvolt_per_K": {"300 K": [628, 430, 235, 62], "600 K": [753, 554, 357, 171], "900 K": [820, 622, 424, 232]}, "seebeck_coefficient_by_axis_microvolt_per_K": {"best conducting": {"300 K": [701, 503, 308, 140], "600 K": [816, 617, 420, 230], "900 K": [865, 666, 468, 273]}, "second": {"300 K": [767, 569, 375, 198], "600 K": [863, 665, 467, 271], "900 K": [894, 696, 497, 299]}, "third": {"300 K": [732, 533, 338, 166], "600 K": [844, 646, 448, 256], "900 K": [890, 692, 493, 297]}}, "conductivity_over_relaxation_time_1e18_per_ohm_m_s": {"300 K": [0.0071, 0.071, 0.68, 5.3], "600 K": [0.004, 0.04, 0.4, 3.7], "900 K": [0.003, 0.03, 0.3, 2.9]}, "conductivity_over_relaxation_time_by_axis_1e18_per_ohm_m_s": {"best conducting": {"300 K": [0.013, 0.13, 1.2, 8.6], "600 K": [0.006, 0.06, 0.59, 5.3], "900 K": [0.0041, 0.041, 0.41, 3.9]}, "second": {"300 K": [0.0055, 0.055, 0.54, 5.0], "600 K": [0.0042, 0.042, 0.41, 4.0], "900 K": [0.0034, 0.034, 0.34, 3.3]}, "third": {"300 K": [0.0031, 0.031, 0.3, 2.4], "600 K": [0.0019, 0.019, 0.18, 1.7], "900 K": [0.0014, 0.014, 0.14, 1.4]}}, "fermi_level_below_the_valence_band_top_eV": {"300 K": [-0.16, -0.1, -0.03, 0.03], "600 K": [-0.39, -0.27, -0.15, -0.02], "900 K": [-0.64, -0.46, -0.28, -0.1]}, "conductivity_mass_in_electron_masses": {"300 K": [4.0, 4.0, 4.1, 5.3], "600 K": [7.0, 7.0, 7.1, 7.7], "900 K": [9.4, 9.4, 9.4, 9.8]}, "seebeck_mass_in_electron_masses": {"300 K": [5.9, 5.9, 6.0, 6.8], "600 K": [7.1, 7.1, 7.1, 7.3], "900 K": [6.6, 6.6, 6.6, 6.6]}, "highest_power_factor_over_relaxation_time_1e10_W_per_m_K2_s": {"300 K": 14, "600 K": 23, "900 K": 24}, "doping_at_that_power_factor_per_cm3": {"300 K": 1e+21, "600 K": 1e+21, "900 K": 1e+21}, "seebeck_coefficient_at_that_power_factor_microvolt_per_K": {"300 K": 162, "600 K": 249, "900 K": 287}, "gap_of_these_bands_eV": 4.27}, "structure": {"cell": {"a": 7.515, "b": 5.311, "c": 7.542, "beta": 98.26}, "sites": [["Y", "4e", 0.146, 0.2218, 0.3897], ["Ta", "4e", 0.336, 0.7295, 0.1856], ["O", "4e", 0.1112, 0.5127, 0.1705], ["O", "4e", 0.1743, 0.0014, 0.1195], ["O", "4e", 0.3317, 0.6278, 0.9365], ["O", "4e", 0.4336, 0.0976, 0.8097]], "relaxed_in": "r²SCAN", "starting_structure": "a calculated one from the Alexandria database"}, "ground_state": {"method": "r²SCAN", "program": "dft", "energy_above_hull_meV_per_atom": 21, "magnetic_order": "none"}, "notes_on_the_results": {"notes": ["The bands have a gap of 4.27 eV, against a gap of 4.32 eV without spin–orbit coupling.", "Within 0.3 eV of their top, the valence bands have maxima at a point near k = (0.33, 0, −0.25) (2 valleys), at the zone-boundary point k = (0.5, 0, −0.5) (one valley, 0.05 eV lower), at Γ (one valley, 0.09 eV lower), at a point near k = (0, 0.24, 0) (2 valleys, 0.09 eV lower) and further off at other points. Here k is in the reciprocal axes of the conventional cell. Valleys with a barrier of under 15 meV between them count as one.", "The highest power factor is sought among the dopings of 10¹⁷ to 10²¹ per cm³ that give the coefficient the carriers' own sign, and leave the Fermi level within 0.5 eV of the gap. At 300, 600 and 900 K it is still rising at one of those limits.", "The remaining notes are on the crystal's structure and ground state.", "The crystal lies 21 meV per atom above another structure of this formula, a measured one (COD 1535553) in space group P2/c."]}, "run_times": {"this_property": ["r²SCAN+SOC single point with band energies, 4 runs (24 atoms, 32 k-points): from 27 s (bands at 46 k-points) to 58 s (bands at 98 k-points) on 16 vCPUs, summing to 3.1 min.", "BoltzTraP2, band interpolation and Boltzmann transport (24 atoms, 25 bands, 284 irreducible k-points): 9 s on 4 vCPUs (Intel Xeon).", "BoltzTraP2, band interpolation and search for valleys (24 atoms, 25 bands, 284 irreducible k-points): 3 s on 4 vCPUs (Intel Xeon).", "Together these used 50 vCPU-minutes."]}}